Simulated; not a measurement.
{"formula": "Ca3AuSi3", "space_group": "C2/m", "property": "relaxed structure and formation energy", "method": {"name": "r²SCAN", "program": "dft", "known_error": "On alloys and other crystals with few anions or none in our tests, it missed measured formation enthalpies by 0.05 eV per atom and volumes by 1.5% on average. Its competing phases and elements may have used any of our builds. Put on one zero, their energies agreed within 0.13 meV per atom in nine of ten, but about one magnetic run in fifty ended in another state."}, "notes": ["The values with spin–orbit coupling rest on a further run, with no atom moved. All the others leave it out.", "The hull is built from a list of measured and predicted phases of these elements, in the same method. Most of those were relaxed by a learned potential and then loosely by DFT, which in a few left the potential's cell as it was.", "In our tests the cohesive energies of 22 transition metals missed by 0.4 eV per atom on average, and a compound carries its elements' errors in proportion.", "The states at the Fermi level are averaged over about 0.1 eV.", "A label such as Ca1 counts that element's sites, in the structure's order.", "The formation energy is relative to fcc Ca, fcc Au and diamond Si.", "Our list of phases has no other structure of this formula, so none was compared."], "caution": "Some of these results are doubtful; see the notes after them.", "values": {"formation_energy_eV_per_atom": -0.672, "energy_above_hull_meV_per_atom": 6, "cohesive_energy_eV_per_atom": 4.05, "band_gap_eV": 0.0, "states_at_fermi_level_per_eV_per_atom": 0.22, "unenhanced_sommerfeld_coefficient_mJ_per_K2_per_mol_of_atoms": 0.51, "density_g_per_cm3": 4.22, "volume_Å3_per_atom": 22.59, "magnetic_order": "none", "formation_energy_with_spin_orbit_eV_per_atom": -0.681, "band_gap_with_spin_orbit_eV": 0.0, "states_at_fermi_level_with_spin_orbit_per_eV_per_atom": 0.22, "dimensions_of_bonding": 3, "is_polar": false, "nearest_neighbours_Å": {"Si–Si": 2.33, "Au–Si": 2.54, "Ca–Si": 3.06, "Ca–Au": 3.09}, "neighbours": {"Ca1": "4 Au (1 at 3.09 and 3 at 3.17 Å), 7 Si at 3.12 to 3.31 Å and 1 Ca at 3.66 Å", "Ca2": "7 Si at 3.06 to 3.17 Å and 6 Ca at 3.59 to 3.84 Å", "Ca3": "6 Si at 3.06 to 3.16 Å, 2 Au at 3.11 Å and 4 Ca (1 at 3.59, 1 at 3.66 and 2 at 3.76 Å)", "Au": "3 Si (2 at 2.54 and 1 at 2.58 Å) and 6 Ca (1 at 3.09, 2 at 3.11 and 3 at 3.17 Å)", "Si1": "1 Si at 2.33 Å, 2 Au at 2.54 Å and 6 Ca at 3.06 to 3.31 Å", "Si2": "2 Si at 2.42 and 2.43 Å (110° apart) and 7 Ca at 3.08 to 3.17 Å", "Si3": "1 Si at 2.43 Å, 1 Au at 2.58 Å (Si–Si–Au 109°) and 7 Ca at 3.06 to 3.18 Å"}, "lowest_mixture_of_other_formulas": [{"formula": "CaSi", "space_group": "Cmcm", "share_of_atoms": 0.429, "formation_energy_eV_per_atom": -0.609, "structure_is_from": "the Materials Project"}, {"formula": "Ca2AuSi3", "space_group": "Fmmm", "share_of_atoms": 0.429, "formation_energy_eV_per_atom": -0.688, "structure_is_by_analogy": true}, {"formula": "CaAu", "space_group": "P2_1/m", "share_of_atoms": 0.143, "formation_energy_eV_per_atom": -0.853, "structure_is_by_analogy": true}], "energy_above_that_mixture_meV_per_atom": 6}, "structure": {"cell": {"a": 10.727, "b": 4.42, "c": 14.437, "beta": 112.46}, "sites": [["Ca", "4i", 0.067, 0, 0.386], ["Ca", "4i", 0.0994, 0, 0.9231], ["Ca", "4i", 0.2564, 0, 0.2222], ["Au", "4i", 0.225, 0, 0.6214], ["Si", "4i", 0.385, 0, 0.4512], ["Si", "4i", 0.3963, 0, 0.9261], ["Si", "4i", 0.4486, 0, 0.7766]], "relaxed_in": "r²SCAN", "before_relaxation": {"source": "a guess, made by putting other elements into a known structure and scaling its cell", "space_group": "C2/m", "cell": {"a": 10.64, "b": 4.437, "c": 14.204, "beta": 111.34}, "sites": [["Ca", "4i", 0.0423, 0, 0.3825], ["Ca", "4i", 0.1014, 0, 0.9214], ["Ca", "4i", 0.2515, 0, 0.2295], ["Au", "4i", 0.2475, 0, 0.6018], ["Si", "4i", 0.3739, 0, 0.4598], ["Si", "4i", 0.3966, 0, 0.9239], ["Si", "4i", 0.4498, 0, 0.7683]]}}, "notes_on_the_results": {"notes": ["DFT reaches this structure both by itself and after a learned potential has taken the relaxation's first steps. No distortion of lower symmetry was looked for, except any that an order of spins or orbitals brings, so the crystal may be unstable against one.", "The crystal's relaxation moved far from the starting structure.", "No moments survive from a start with parallel spins.", "Its electrons could fill whole bands, but these overlap the next by at least 1.29 eV."]}, "run_times": {"relaxation_and_ground_state": ["The learned potential PET-MAD, first guess at the structure, which DFT may not use (14 atoms): 13 s on 4 vCPUs (AMD EPYC).", "r²SCAN single point, 3 runs (14 atoms): from 14 s (36 k-points, spin-polarised) to 14 s (120 k-points, light settings) on 4 vCPUs (AMD EPYC), summing to 42 s.", "r²SCAN single point, 2 runs (14 atoms): 6 s (120 k-points, spin-polarised, light settings) and 11 s (288 k-points) on 16 vCPUs (AMD EPYC).", "r²SCAN relaxation, 3 runs (14 atoms): from 9 s (54 k-points, 5 steps) to 19 s (144 k-points, 8 steps) on 16 vCPUs (AMD EPYC), summing to 41 s.", "r²SCAN single point with band energies (14 atoms, 144 k-points, bands at 232 k-points): 27 s on 16 vCPUs (AMD EPYC).", "r²SCAN single point with density of states (14 atoms, 98 k-points, 784-point k-mesh for the density of states): 15 s on 16 vCPUs (AMD EPYC).", "r²SCAN+SOC single point with density of states (14 atoms, 98 k-points, 784-point k-mesh for the density of states): 68 s on 16 vCPUs (AMD EPYC).", "Together these used 48 vCPU-minutes."]}}